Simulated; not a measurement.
{"formula": "Rb2ReO2F4", "space_group": "Cmc2_1", "property": "band gap", "method": {"name": "HSE06, without phonons or spin–orbit coupling", "program": "dft", "known_error": "In our one test on a magnet of a 4d or 5d metal HSE06's gap was about 2 eV wider than the measured one, and in 44 magnetic insulators of 3d metals it missed by 0.7 eV on average."}, "notes": ["Spin–orbit coupling, which is left out, may change this gap.", "An atomic sphere holds only a third to three quarters of a 4d or 5d ion's spin.", "Coordinates of k are in the reciprocal axes of the conventional cell.", "The remaining notes are on the crystal's structure and ground state.", "The magnetic orders were compared without spin–orbit coupling, which is strong on Re, and can change which is lowest.", "r²SCAN can choose the wrong magnetic order, or give one to a crystal that really has none."], "caution": "The crystal's structure or ground state is in some doubt; see the notes after the results.", "structure": {"cell": {"a": 5.979, "b": 14.288, "c": 7.069}, "sites": [["Rb", "4a", 0, 0.0504, -0.008], ["Rb", "4a", 0, 0.2721, 0.5], ["Re", "4a", 0, 0.3848, 0.9736], ["O", "8b", 0.2366, 0.3864, 0.8319], ["F", "4a", 0, 0.2473, 0.9753], ["F", "4a", 0, 0.4817, 0.5098], ["F", "8b", 0.2129, 0.3749, 0.1955]], "relaxed_in": "r²SCAN", "starting_structure": "a guess, made by putting other elements into another crystal's structure, and relaxing or resizing it with learned potentials"}, "values": {"band_gap_eV": 2.37, "gap_type": "direct", "valence_top_at": "zone-boundary point k = (0.5, 0.5, 0)", "conduction_bottom_at": "zone-boundary point k = (0.5, 0.5, 0)", "least_direct_gap_eV": 2.37, "band_gap_with_spin_orbit_eV": null, "sizes_of_the_largest_moments_within_atomic_spheres_μB": {"Re": 0.36}}, "ground_state": {"method": "r²SCAN", "program": "dft", "energy_above_hull_meV_per_atom": 0, "band_gap_eV": 1.05, "band_gap_with_spin_orbit_eV": 1.0, "magnetic_order": "antiferromagnetic", "kind_of_order_is_decided_in_this_method": false}, "notes_on_the_results": {"notes": ["The valence bands are as high at the zone-boundary point k = (0.5, 0.5, 0.5), to within 0.01 eV.", "HSE06 with spin–orbit coupling isn't set up here for magnets. The change that the coupling makes in r²SCAN would leave a gap of 2.32 eV, but what it does to this partly filled shell there needn't hold in HSE06.", "The remaining notes are on the crystal's structure and ground state.", "The magnetic order is undecided, since the lowest states are too close to rank with confidence.", "The gap depends on the order: in r²SCAN and on the same k-points, another state, with a net moment of 1.0 μB per formula unit, has a gap that is 0.13 eV narrower."]}, "run_times": {"this_property": ["HSE06 single point with band energies (18 atoms, 36 k-points, bands at 3 k-points, spin-polarised): 2.5 min on 16 vCPUs (Intel Xeon)."]}}